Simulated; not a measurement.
{"formula": "RbK2AgO", "space_group": "P4/mmm", "property": "electric field gradients and quadrupole couplings", "method": {"name": "r²SCAN+rVV10", "program": "dft", "known_error": "In our tests on 74 crystals, 83 quadrupole couplings of various elements lay typically 10% from the measured ones, and within 25% four times in five, though small ones can be far off."}, "notes": ["The gradients are for atoms at rest. Vzz is the tensor's principal value of largest size. A coupling is the size of eQVzz/h, for the isotope's tabulated quadrupole moment Q (Stone, IAEA, INDC(NDS)-0833, 2021).", "The remaining notes are on the crystal's structure and ground state.", "r²SCAN+rVV10 puts Cu's and Ag's filled d levels too high, so such a compound's gap is typically 0.6 to 1.1 eV too narrow, and can close."], "structure": {"cell": {"a": 5.249, "c": 5.545}, "sites": [["Rb", "1a", 0, 0, 0], ["K", "2e", 0, 0.5, 0.5], ["Ag", "1c", 0.5, 0.5, 0], ["O", "1b", 0, 0, 0.5]], "relaxed_in": "r²SCAN+rVV10", "starting_structure": "a calculated one from the Alexandria database"}, "values": {"sites": {"Rb": {"Vzz_1e21_V_per_m2": -17.1, "asymmetry": 0.0, "isotope": "87Rb", "quadrupole_coupling_size_MHz": 55.3, "highest_NQR_line_MHz": 27.6}, "K": {"Vzz_1e21_V_per_m2": -8.8, "asymmetry": 0.0, "Vzz_axis": "at right angles to c (towards a neighbouring O)", "isotope": "39K", "quadrupole_coupling_size_MHz": 12.8, "highest_NQR_line_MHz": 6.42}, "Ag": {"Vzz_1e21_V_per_m2": -0.33, "asymmetry": 0.0}, "O": {"Vzz_1e21_V_per_m2": -0.72, "asymmetry": 0.0, "isotope": "17O", "quadrupole_coupling_size_MHz": 0.444, "highest_NQR_line_MHz": 0.133}}}, "ground_state": {"method": "r²SCAN+rVV10", "program": "dft", "energy_above_hull_meV_per_atom": 115, "magnetic_order": "none"}, "notes_on_the_results": {"notes": ["Among the atoms of K, Vzz lies along 2 different directions."]}, "run_times": {"this_property": ["r²SCAN+rVV10 single point with electric field gradients (5 atoms, 250 k-points): 16 s on 4 vCPUs (Intel Xeon)."]}}